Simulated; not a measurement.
{"formula": "Y2HfS5", "space_group": "Cmcm", "property": "electric field gradients and quadrupole couplings", "method": {"name": "r²SCAN+rVV10", "program": "dft", "known_error": "In our tests on 74 crystals, 83 quadrupole couplings of various elements lay typically 10% from the measured ones, and within 25% four times in five, though small ones can be far off."}, "notes": ["The gradients are for atoms at rest. Vzz is the tensor's principal value of largest size. A coupling is the size of eQVzz/h, for the isotope's tabulated quadrupole moment Q (Stone, IAEA, INDC(NDS)-0833, 2021). A site's number counts its element's sites in the structure's order.", "Spin–orbit coupling is left out, which can move the gradients at and beside Hf. In our tests it moved some heavy elements' by next to nothing, and Bi's in Bi₂Se₃ by over half.", "The remaining notes are on the crystal's structure and ground state.", "The gap in r²SCAN+rVV10 is typically 20 to 30% too narrow, by our tests."], "values": {"sites": {"Y": {"Vzz_1e21_V_per_m2": 2.21, "asymmetry": 0.24}, "Hf": {"Vzz_1e21_V_per_m2": 20.4, "asymmetry": 0.28, "isotope": "177Hf", "quadrupole_coupling_size_MHz": 1665, "highest_NQR_line_MHz": 354}, "S1": {"Vzz_1e21_V_per_m2": 4.05, "asymmetry": 0.07, "Vzz_axis": "along a (towards a neighbouring Hf)", "isotope": "33S", "quadrupole_coupling_size_MHz": 6.79, "highest_NQR_line_MHz": 3.4}, "S2": {"Vzz_1e21_V_per_m2": -2.63, "asymmetry": 0.22, "Vzz_axis": "at 89° to its shortest bond (to Hf)", "isotope": "33S", "quadrupole_coupling_size_MHz": 4.41, "highest_NQR_line_MHz": 2.22}, "S3": {"Vzz_1e21_V_per_m2": 1.05, "asymmetry": 0.74, "Vzz_axis": "along c", "isotope": "33S", "quadrupole_coupling_size_MHz": 1.77, "highest_NQR_line_MHz": 0.961}}}, "structure": {"cell": {"a": 5.177, "b": 12.996, "c": 12.648}, "sites": [["Y", "8f", 0, 0.1456, 0.0621], ["Hf", "4c", 0, 0.8082, 0.25], ["S", "4c", 0, 0.2659, 0.25], ["S", "8f", 0, 0.0493, 0.6231], ["S", "8f", 0, 0.31, 0.5842]], "relaxed_in": "r²SCAN+rVV10", "starting_structure": "a calculated one from the Alexandria database"}, "ground_state": {"method": "r²SCAN+rVV10", "program": "dft", "energy_above_hull_meV_per_atom": 116, "magnetic_order": "none"}, "notes_on_the_results": {"notes": ["By Löwdin's projections, S1's p orbital along the axis of Vzz holds 1.54 electrons, and the two across it 1.64 each on average; S2's p orbital along the axis of Vzz holds 1.61 electrons, and the two across it 1.58 each on average; S3's p orbital along the axis of Vzz holds 1.61 electrons, and the two across it 1.60 each on average. These counts move charge from anions to cations, so they compare only between sites with like neighbours, and to about 0.03 electron. In our tests an imbalance of under 0.2 electron followed the gradient poorly.", "The remaining notes are on the crystal's structure and ground state.", "The crystal lies 116 meV per atom above another structure of this formula, a measured one (COD 2106527) in space group Pnma."]}, "run_times": {"this_property": ["r²SCAN+rVV10 single point with electric field gradients (16 atoms, 80 k-points): 36 s on 4 vCPUs (Intel Xeon).", "r²SCAN+rVV10 single point (16 atoms, 80 k-points): 65 s on 4 vCPUs (Intel Xeon).", "Together these used 6.7 vCPU-minutes."]}}